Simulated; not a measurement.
{"formula": "HoN", "space_group": "Fm-3m", "property": "the f ion's valence, multiplet and levels, and the gap that they leave", "method": {"name": "the Hubbard-I limit, starting from the crystal as relaxed in r²SCAN", "program": "Elk 10.2.4; Quantum ESPRESSO 7.5 for the free ion's tabulated level and orbital", "run_in": "PBEsol", "as_run": ["Hubbard-I limit, from all-electron PBEsol without spin in Elk, with Ho's 4f electrons held in its core. The model omits their mixing with the bands, and their crystal field. The count is changed on every Ho at once, so a dilute one's levels may differ."], "by_quantity": ["band gap: PBEsol with Hubbard-I f levels", "effective moment of the f ion: the free ion's multiplets, at 300 K", "position of the lowest empty 4f level, valence of the f ion: Hubbard-I limit"], "in_general": "All-electron PBEsol holds the f electrons in the core. Half an electron more or fewer gives the energy to gain or lose one. The free ion's multiplets are added, scaled to the lanthanides' measured spectra and ionisation energies (NIST). Mixing, crystal field and relaxation are left out. The loss energy is within 0.4 eV of EuO's and Ce₂O₃'s measured gaps, the gain energy 1 eV under Eu₂O₃'s (arXiv:1203.6771, cond-mat/0503667). Elk gives the crystal's levels, Quantum ESPRESSO the free ion's level and orbital, and TRIQS its multiplets. Our own scripts integrate the orbital's repulsion, add these up and choose the valence.", "caveats": ["The f level, and any gap that it sets, moves by about 0.3 eV with the size of the sphere in which the f electrons are held.", "Our PAW files hold the 4f electrons of Ho in the core, as those of a trivalent ion, so its 4f moments and levels are left out unless a method treats that shell by name."]}, "notes": ["Hubbard-I limit, from all-electron PBEsol without spin in Elk, with Ho's 4f electrons held in its core. The model omits their mixing with the bands, and their crystal field. The count is changed on every Ho at once, so a dilute one's levels may differ."], "values": {"f_ion's_valence_in_the_Hubbard-I_limit": 3, "energy_to_lift_an_f_electron_into_the_empty_bands_in_the_Hubbard-I_limit_in_eV": 5.1, "energy_to_bring_an_electron_from_the_filled_bands_into_the_f_shell_in_the_Hubbard-I_limit_in_eV": 5.0, "gap_in_the_Hubbard-I_limit_where_it_is_zero_or_a_4f_level_sets_it_in_eV": 0, "PBEsol_gap_of_the_bands_other_than_f_at_the_valence_in_the_Hubbard-I_limit_in_eV": 0, "free_f_ion's_effective_moment_at_300_K_in_μB": 10.5}, "structure": {"cell": {"a": 4.85}, "sites": [["Ho", "4a", 0, 0, 0], ["N", "4b", 0.5, 0.5, 0.5]], "relaxed_in": "r²SCAN", "starting_structure": "a measured one from the Crystallography Open Database"}, "notes_on_the_results": {"notes": ["Ho is trivalent here, with ten 4f electrons. For each Ho, it would cost 5.1 eV to lift one into the empty bands and 5.0 eV to bring one in from the filled bands.", "With trivalent Ho, the other bands are metallic in PBEsol, and the 4f levels lie those distances below and above the Fermi level.", "Before rounding, the two costs add up to 10.1 eV. Of that, +0.5 eV comes from Hund's rules and spin–orbit coupling. The other 9.6 eV is mostly the screened repulsion U between evenly spread 4f electrons, and partly the Fermi level's shift as the other bands fill or empty.", "The free ion's ground multiplet is ⁵I8, with g = 1.24 and a saturated moment of 9.9 μB, and the next lies 637 meV higher. Its effective moment at 300 K is 10.5 μB.", "Leaving the ion in an excited multiplet gives further strong peaks, which cost up to 3.0 eV more in photoemission (for the strongest peak), and up to 3.0 eV more in inverse photoemission."]}, "run_times": {"this_calculation": ["Elk, PBEsol all-electron ground state with f electrons in the core, 3 runs (2 atoms): 11 to 13 s each on 4 vCPUs (AMD EPYC), summing to 36 s."]}}